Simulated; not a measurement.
{"fragment": "CuCl", "formula": "CuCl", "covered_by": "Al*, 4 in the cell, or 2.7 a nm²", "face": "θ-CuAl₂(001)", "about": "Part of a network of reactions for the thermal atomic layer deposition of CuAl2 on itself. The slab was cut from the crystal at rev-vdW-DF2's lattice (a = 6.044, c = 4.870 Å), and is 7.1 Å thick, with its lowest 55% of atoms held and Al outermost. In rev-vdW-DF2 it had the lowest surface energy of 29 endings of 9 low-index faces that aren't polar, each in its smallest cell, at chemical potentials midway between those of the film's equilibria with its two neighbouring solids. In rev-vdW-DF2's tests of this slab with Cl, CO and an adatom, a finer k-mesh than the energies' moved an energy of adsorption by up to 0.07 eV (5.8%), a wider cell (where the site was the same) by 0.02 eV (1.8%), and more held layers by 0.10 eV (8.0%), where the percentages are of those energies' mean size. The film is taken to be this form of the crystal, though it may grow in another, or be amorphous.", "method": "Plane-wave PAW DFT in our DFT code. rev-vdW-DF2 made the structures and vibrations, from starts that learned potentials proposed, and r²SCAN+rVV10, optB88-vdW and RPBE are single points on those structures. optB88-vdW is close kin to rev-vdW-DF2, so their agreement shows little. RPBE has no dispersion, so it binds large fragments too weakly, to the slab and to each other. A star marks what is adsorbed. Energies are electronic, with no zero-point energy unless they say so. PET-MAD ran with D3 dispersion. The slab is Al64Cu24, with its lowest 48 atoms held, in a cell of 1.46 nm² by 25 Å, with a dipole correction. Its k-mesh is 3×3 for structures and 3×3 for energies, which are extrapolated from a Gaussian smearing of 0.2 eV. Each energy had a search for lower electronic states. rev-vdW-DF2's also tested for a magnet, and the other methods have spin only where it found one. In a bond or a structure the slab's atoms are marked (s) and the layer's (l), and z is from the slab's highest atom under the layer alone. Atoms count as bonded within 1.22 times the sum of their covalent radii plus 0.1 Å, and hollows of different stacking aren't told apart. Wavenumbers are with the slab held still, so by the reduced mass the stretch of a bond to one of its atoms is too low, by up to about half where that atom is much the lighter. The layer is held still too, so the stretch of a heavy atom's bond to one of its light atoms can be several times too low. The layer serves as the surface. Its atoms stay near their places in the lowest arrangement found in which all touch the slab, and none of the slab's moves by over about 1.8 Å. Each energy is taken against that layer alone. Whatever the equation names is added to the whole layer. Whether such a layer would form, or last at a process's temperature, isn't tested here.", "the_layer_alone_in_rev-vdW-DF2": {"copies_by_their_bonds": {"Al to 4 Al and 1 Cu": 3, "Al to 3 Al": 1}, "contacts_of_bonding_length_between_copies": {"Al–Al": 2}}, "known_errors": ["Against 9 binding energies of H, O and small molecules on Ru, Rh and Ir, derived from measurements, the mean absolute error was 0.33 eV (29% of the mean size) in rev-vdW-DF2, 0.49 (43%) in r²SCAN+rVV10, 0.33 (29%) in optB88-vdW and 0.29 (25%) in RPBE. In rev-vdW-DF2, all of them were too strong. RPBE's error is mostly that of NH₃ and two alkanes, which it binds too weakly or not at all. In rev-vdW-DF2, 7 differences between them of over 0.2 eV (0.61 on average) were 25% off, and 100% had the right sign. So rev-vdW-DF2 missed our pass mark (0.2 eV and 25%, with differences under 50% off and 85% right in sign). Trends between faces are barely tested. No measured case had a halogen, a precursor or a large ligand, or was on Mo or a compound.", "In all 26 whole reactions that were checked against tabulated enthalpies (of metal halides, carbonyls and RuO₄), all four methods put the way from the gaseous precursor to the film too far uphill, by a mean 1.6 to 1.9 eV a molecule (47% to 57% of the mean size). Their spread doesn't show this error, and how it's shared among the steps is unknown.", "That check is of clean faces. Among spectators only two values were checked, water's binding among O on Ru and CO's barrier to burning among O on Rh (with 0.44 of a layer, against the measured 0.5), and the mean absolute error was 0.18 eV (20% of the mean size) in rev-vdW-DF2, 0.33 (37%) in r²SCAN+rVV10, 0.18 (21%) in optB88-vdW and 0.27 (30%) in RPBE. These are too few for a pass.", "A lower arrangement may exist. A fragment that is no step's reactant has seldom had such a start.", "Of 161 random states and tops on covered faces, a search twice as long from another seed found one lower by over 0.1 eV for 29 (18%), by 1.12 eV at most, and only a higher one for 25. It found one for 1 of the 2 that had none.", "In 14 random cases with no spin in the narrower cells, VASP's r²SCAN+rVV10 gave the saddles' heights over their two ends within 0.008 eV of this program's on average (1.0% of their mean size), and 0.04 eV at worst."], "search": "The learned potential PET-MAD relaxed 40 starts, and then 16 changes to the lowest. The starts brought the free molecule down onto the layer, and as that could bond its centre to the surface, 24 more were docked. Another learned potential relaxed the lowest again, with more starts. DFT relaxed 5 of the proposed structures.", "reaction": "CuCl(g) → CuCl*", "its_energy_eV": {"covered": {"rev-vdW-DF2": -3.86, "r²SCAN+rVV10": -4.43, "optB88-vdW": -3.86, "RPBE": -3.24, "range": "1.19 eV, 31% of their mean size (0.57 eV without RPBE)", "signs": "agree"}}, "in_rev-vdW-DF2": {"bonded": "Cu to 5 Al; Cl to 1 Al", "bonds_to_the_slab_Å": {"Cu1–Al(l)": [2.44, 2.49], "Cu1–Al(s)": [2.45, 2.47, 2.59], "Cl2–Al(l)": [2.23]}, "own_bonds_Å": {"Cu1–Cl2": 2.44}, "bader_charge_e": -1.95, "bader_charges_e": {"Cu1": -1.2, "Cl2": -0.75}, "work_function_eV": {"the_layer_alone": 4.35, "with_it": 4.49}, "structure_Å": "Cu1 0.00 0.00 1.66; Cl2 0.55 -1.02 3.81; Al(s) -1.38 1.13 -0.02; Al(s) -0.35 -1.89 -0.07; Al(s) 1.74 0.14 -0.08; Al(l) 0.70 2.32 1.42; Al(l) 1.56 -1.91 2.03"}, "notes": ["So that value says nothing of the layer's effect, and isn't given."], "doubts": ["Some of these results are doubtful; see the notes after them."], "notes_on_the_results": {"doubts": ["CuCl* moves an atom of the slab or the layer by 0.8 Å, so it doesn't simply lie on the face as that was cut.", "In rev-vdW-DF2 3 of 5 starts of CuCl* didn't stay as they were. The lowest of those became Cu* + Cl*, 0.01 eV below the given state, which may be short-lived."]}, "run_times": ["a search for a fragment's layers with the learned potential PET-MAD (116 atoms): 3,541 s on 16 vCPUs (AMD EPYC).", "anneals by molecular dynamics, and relaxations with a learned potential, and not DFT (92 atoms): 123 s on one shared H100.", "relaxations with a learned potential, and not DFT, 2 runs (92 to 94 atoms): 1 to 9 s each on one shared H100.", "rev-vdW-DF2 relaxation of a slab in our DFT code, 10 runs (92 to 94 atoms): 60 to 957 s each on 16 vCPUs (AMD EPYC, Intel Xeon).", "rev-vdW-DF2 single point on a slab in our DFT code, with a search for lower electronic states, 4 runs (92 to 94 atoms): 127 to 392 s each on 16 vCPUs (AMD EPYC, Intel Xeon).", "a search for a fragment's poses with the learned potential PET-MAD (94 atoms): 395 s on 16 vCPUs (AMD EPYC).", "r²SCAN+rVV10 single point on a slab in our DFT code, with a search for lower electronic states, 2 runs (92 to 94 atoms): 123 to 270 s each on 16 vCPUs (AMD EPYC, Intel Xeon).", "optB88-vdW single point on a slab in our DFT code, with a search for lower electronic states, 2 runs (92 to 94 atoms): 39 to 241 s each on 16 vCPUs (AMD EPYC, Intel Xeon).", "RPBE single point on a slab in our DFT code, with a search for lower electronic states, 2 runs (92 to 94 atoms): 54 to 114 s each on 16 vCPUs (Intel Xeon).", "rev-vdW-DF2 force constants of an adsorbate by finite differences in our DFT code (94 atoms): 754 s on 16 vCPUs (Intel Xeon)."]}